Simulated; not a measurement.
{"formula": "Ba3Ta2Se9", "space_group": "P2_1/c", "property": "a calculation that gave no result", "of": "the gap in a hybrid made for molecules, with unscreened exchange at long range", "method": {"name": "a long-range corrected hybrid, starting from the crystal as relaxed in r²SCAN+rVV10", "program": "The DFT code and perhaps", "settings": {"hybrid": "LC-wPBE"}, "in_general": "CAM-B3LYP (Yanai et al., 2004) and LC-ωPBE (Vydrov and Scuseria, 2006) lack a crystal's screening. Spin–orbit coupling and zero-point motion are left out. Allowing for those, in our tests CAM-B3LYP's gaps were 1 to 3 eV too wide in semiconductors and main-group oxides, and LC-ωPBE's 4 to 5, reaching 5 and 7 with partly filled d shells. CAM-B3LYP was within about 1 eV in alkali halides and alkaline-earth fluorides. The DFT code gives the levels and the moments. Our own scripts find the band edges, taking levels between the k-mesh's points from a like hybrid of shorter range."}, "notes": ["Its times may leave out other runs that it had begun."], "structure": {"cell": {"a": 7.366, "b": 12.394, "c": 17.605, "beta": 97.38}, "sites": [["Ba", "4e", 0.2381, 0.0871, 0.0848], ["Ba", "4e", 0.2475, 0.0638, 0.4175], ["Ba", "4e", 0.2505, 0.7477, 0.7472], ["Ta", "4e", 0.2163, 0.0624, 0.8508], ["Ta", "4e", 0.2757, 0.0682, 0.6527], ["Se", "4e", -0.0006, 0.0232, 0.2501], ["Se", "4e", 0.0073, 0.652, 0.5808], ["Se", "4e", 0.0084, 0.1932, 0.6175], ["Se", "4e", 0.195, 0.5841, 0.0703], ["Se", "4e", 0.2467, 0.2304, 0.7553], ["Se", "4e", 0.3185, 0.5787, 0.4385], ["Se", "4e", 0.4624, 0.21, 0.8798], ["Se", "4e", 0.4954, 0.5136, 0.2566], ["Se", "4e", 0.4897, 0.1611, 0.5816]], "relaxed_in": "r²SCAN+rVV10", "starting_structure": "a measured one from the Crystallography Open Database"}, "notes_on_the_results": {"notes": ["The run of LC-ωPBE didn't finish."]}, "run_times": {"this_calculation": ["LC-ωPBE single point (56 atoms, 4 k-points): 13 min on 32 vCPUs (Intel Xeon).", "The DFT code, double-range-separated hybrid single point with band energies, unfinished (56 atoms, 4 k-points, bands at 2 k-points): 10 h on 32 vCPUs (AMD EPYC).", "Together these used 327 vCPU-hours."]}}